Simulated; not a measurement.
{"formula": "Na2HfSnSe4", "space_group": "P2/m", "property": "Mössbauer parameters", "of": {"nucleus": "119Sn"}, "method": {"name": "r²SCAN+rVV10", "program": "dft", "known_error": "In our tests its isomer shifts missed 27 measured ones by 0.12 mm/s on average, and its splittings were typically a quarter off, and too large for tin(II)."}, "notes": ["The parameters are for atoms at rest. Velocities are for the γ ray of 23.87 keV. The splitting has the sign of eQVzz, for the excited level's tabulated quadrupole moment Q of −132 mb (Stone, IAEA, INDC(NDS)-0833, 2021).", "The isomer shift is against CaSnO₃ or SnO₂, from the density at the nucleus by a straight line that is fitted to the measured shifts of 27 sites. How well it ranks similar crystals hasn't been tested.", "Spin–orbit coupling is left out, which can move the gradients at and beside Hf and Sn. In our tests it moved some heavy elements' by next to nothing, and Bi's in Bi₂Se₃ by over half."], "caution": "The crystal's structure or ground state is in some doubt; see the notes after the results.", "structure": {"cell": {"a": 7.117, "b": 3.995, "c": 7.219, "beta": 108.12}, "sites": [["Na", "1a", 0, 0, 0], ["Na", "1f", 0, 0.5, 0.5], ["Hf", "1e", 0.5, 0.5, 0], ["Sn", "1g", 0.5, 0, 0.5], ["Se", "2m", 0.2786, 0, 0.7786], ["Se", "2n", 0.2704, 0.5, 0.229]], "relaxed_in": "r²SCAN+rVV10", "starting_structure": "a calculated one from the Alexandria database"}, "values": {"sites": {"Sn": {"isomer_shift_mm_per_s": 3.77, "quadrupole_splitting_mm_per_s": -0.21, "Vzz_1e21_V_per_m2": 2.5, "asymmetry": 0.07, "Vzz_axis": "towards a neighbouring Se"}}}, "ground_state": {"method": "r²SCAN+rVV10", "program": "dft", "energy_above_hull_meV_per_atom": 46, "magnetic_order": "none"}, "notes_on_the_results": {"notes": ["By Löwdin's projections, Sn's valence shell holds 1.88 s and 1.73 p electrons, of which the p orbital along the axis of Vzz holds 0.56 electrons, and the two across it 0.58 each on average. These counts move charge from anions to cations, so they compare only between sites with like neighbours, and to about 0.03 electron. In our tests an imbalance of under 0.2 electron followed the gradient poorly. In a few test crystals an s electron was worth about +3.6 mm/s of shift, and a p electron −0.4.", "The remaining notes are on the crystal's structure and ground state.", "The ground state's bands, in r²SCAN+rVV10, touch or overlap only slightly, and that functional can close a real gap."]}, "run_times": {"this_property": ["r²SCAN+rVV10 single point with electric field gradients, 2 runs (8 atoms): 39 s (960 k-points) and 51 s (2,160 k-points) on 16 vCPUs (Intel Xeon).", "r²SCAN+rVV10 single point (8 atoms, 432 k-points): 22 s on 16 vCPUs (Intel Xeon).", "Together these used 30 vCPU-minutes."]}}